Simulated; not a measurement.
{"formula": "Fe2MnGa", "space_group": "Fm-3m", "property": "relaxed structure and ground state", "method": {"name": "PBEsol", "program": "VASP 6.6.1", "in_general": "The crystal is relaxed with density functional theory in VASP, a plane-wave PAW code, using PBEsol, a GGA functional, with spin. DFT starts from a learned potential's guess (PET-MAD or PET-OMat) where that lies near the starting structure, and from the starting structure too where the guess goes far. A few collinear magnetic orders are tried wherever a moment survives, and the relaxation keeps the starting symmetry unless such an order lowers it. All this is at 0 K, for perfectly ordered crystals, without zero-point energy, spin–orbit coupling, a Hubbard U or long-range dispersion forces. VASP gives the energies, forces and stresses, and our own optimiser moves the atoms and the cell, with the stress corrected for the finite cutoff."}, "structure": {"cell": {"a": 5.615}, "sites": [["Fe", "8c", 0.25, 0.25, 0.25], ["Mn", "4a", 0, 0, 0], ["Ga", "4b", 0.5, 0.5, 0.5]], "relaxed_in": "PBEsol", "starting_structure": "a calculated one from the Materials Project", "before_relaxation": {"space_group": "Fm-3m", "cell": {"a": 5.693}, "sites": [["Fe", "8c", 0.25, 0.25, 0.25], ["Mn", "4a", 0, 0, 0], ["Ga", "4b", 0.5, 0.5, 0.5]]}}, "values": {"volume_Å3_per_atom": 11.06, "density_g_per_cm3": 8.87, "formation_energy_eV_per_atom": -0.089, "band_gap_eV": 0.0, "magnetic_order": "antiferromagnetic", "net_spin_moment_μB_per_formula_unit": 0.0, "largest_atomic_spin_moment_μB": 2.19}, "notes_on_the_results": {"notes": ["Relaxed Fe₂MnGa: space group Fm-3m, 4 atoms in the primitive cell, 11.06 Å³ per atom, 8.87 g/cm³", "Neighbours: Fe has 4 Ga at 2.43 Å, 4 Mn at 2.43 Å and 6 Fe at 2.81 Å. Mn has 8 Fe at 2.43 Å and 6 Ga at 2.81 Å. Ga has 8 Fe at 2.43 Å and 6 Mn at 2.81 Å. The shortest Mn–Mn distance is 3.97 Å and Ga–Ga 3.97 Å.", "Formation energy: −0.089 eV per atom, from hcp Fe (space group P6_3/mmc, antiferromagnetic in PBEsol, unlike the real metal; PBEsol puts this form 36 meV per atom lower than bcc Fe), α-Mn (space group I-43m, taken as ferrimagnetic, unlike the real metal) and α-Ga (space group Cmce).", "Magnetism: antiferromagnetic, with no net moment. Spins are opposed in 2/3 of the Mn–Mn pairs at 3.97 Å and in 1/3 at 5.61 Å. The moments within atomic spheres, whose radii are about 0.4 of each atom's shortest bond and so grow with it, are Mn ±2.19 μB.", "This is the lowest state found from 14 collinear starts. On the structure relaxed from parallel spins, rougher runs with fewer k-points give the states these energies in meV per Mn, by the share of Mn–Mn pairs that are opposed: this order (2/3 at 3.97 Å and 1/3 at 5.61 Å), −31; 2/3 at 3.97 Å and none at 5.61 Å, −26; half at 3.97 Å and all at 5.61 Å, −25; parallel, 0. With the full k-points, and relaxed only where that promised a gain, this state lies 29 meV per Mn below parallel spins. Relaxing this order promised next to no gain, so its structure is the one to which the parallel start relaxed. The list leaves out the state without moments, which lies at +619.", "Band gap (PBEsol): none, or under 0.05 eV, as the valence and conduction bands touch or nearly do. The density of states at the Fermi level, averaged over about 0.1 eV, is 0.17 per eV per atom."]}, "run_times": {"this_calculation": ["The learned potential PET-OMat, first guess at the structure, which DFT may not use (4 atoms): 9 s on 4 vCPUs (AMD EPYC).", "VASP, PBEsol single point, 15 runs: from 13 s (4 atoms, 8×8×8 k-mesh, light settings) to 37 min (8 atoms, 256 k-points, spin-polarised, light settings) on 16 vCPUs, summing to 63 min.", "VASP, PBEsol single point, 2 runs (16 atoms, spin-polarised): 2.8 min (128 k-points, light settings) and 12 min (864 k-points) on 32 vCPUs (AMD EPYC).", "The learned potential PET-OMat, finite-difference Hessian to precondition DFT's relaxation, 8 runs: from 8 s to 10 s (both of those: 4 atoms) on 4 vCPUs (Intel Xeon), summing to 68 s.", "VASP, PBEsol relaxation, 8 runs: from 23 s (4 atoms, 432 k-points, 2 steps) to 16 min (8 atoms, 1,728 k-points, spin-polarised, 3 steps) on 16 vCPUs, summing to 27 min.", "VASP, PBEsol single point with band energies (16 atoms, 864 k-points, bands at 288 k-points, spin-polarised): 36 min on 32 vCPUs (AMD EPYC).", "Together these used 51 vCPU-hours."]}}